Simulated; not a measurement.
{"formula": "Rb2Mg2S3", "space_group": "C2/m", "property": "band gap under pressure", "method": {"name": "r²SCAN+rVV10, from cells of slightly less and more volume with the shape and atoms relaxed, at 0 K", "program": "dft", "known_error": "In our tests of r²SCAN on nine mostly stiff crystals without moments, the gap's dE/d ln V was on average 1.0 eV from the measured one and its dE/dP 7 meV per GPa, though a soft crystal's error per GPa can be many times that."}, "notes": ["The remaining notes are on the crystal's structure and ground state.", "The gap in r²SCAN+rVV10 is typically 20 to 30% too narrow, by our tests."], "values": {"gap_slope_with_pressure_meV_per_GPa": 94.9, "gap_slope_with_log_volume_eV": -2.98, "least_direct_gap_slope_with_log_volume_eV": -3.08, "hydrostatic_bulk_modulus_GPa": 31.4}, "structure": {"cell": {"a": 13.656, "b": 4.108, "c": 8.117, "beta": 123.34}, "sites": [["Rb", "4i", 0.4353, 0, 0.6491], ["Mg", "4i", 0.1921, 0, 0.071], ["S", "2a", 0, 0, 0], ["S", "4i", 0.1923, 0, 0.7621]], "relaxed_in": "r²SCAN+rVV10", "starting_structure": "a calculated one from the Alexandria database"}, "ground_state": {"method": "r²SCAN+rVV10", "program": "dft", "energy_above_hull_meV_per_atom": 12, "band_gap_eV": 2.83, "magnetic_order": "none"}, "notes_on_the_results": {"notes": ["With 2% less and more volume (steps of 0.02 in ln V), and the shape and atoms relaxed, the pressure changes by +0.66 and −0.60 GPa, which is a bulk modulus of 31.4 GPa. Each 1% of volume changes a by 0.32%, b by 0.31% and c by 0.35%, and the angles too.", "The r²SCAN+rVV10 gap changes by +61 meV when squeezed and by −59 meV when stretched, so dE/d ln V is −2.98 eV and dE/dP is 94.9 meV per GPa.", "The least direct gap changes by +62 meV when squeezed and by −61 meV when stretched, so its dE/d ln V is −3.08 eV and its dE/dP is 97.9 meV per GPa."]}, "run_times": {"this_property": ["r²SCAN+rVV10 relaxation in a fixed cell, 9 runs (7 atoms, 225 k-points): from 6 s (1 step) to 14 s (4 steps) on 16 vCPUs (Intel Xeon), summing to 90 s.", "r²SCAN+rVV10 single point with band energies, 3 runs (7 atoms, 48 k-points, bands at 62 k-points): 9 to 10 s each on 4 vCPUs (Intel Xeon), summing to 29 s.", "Together these used 26 vCPU-minutes."]}}